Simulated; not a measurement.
{"formula": "NiSe", "space_group": "R-3m", "property": "optical response and colour of a metal", "method": {"name": "r²SCAN+rVV10", "program": "dft", "known_error": "In our tests on 21 metals, its reflectance near 633 nm missed the measured one by 4 percentage points in the median, but by 19 to 28 in copper, TiN and AuAl₂, and in an earlier test by 38 in VN."}, "notes": ["The spectrum is that of independent particles, without local fields or spin–orbit coupling. The free electrons' damping isn't calculated, but taken as 0.1 eV. The transitions between bands are smeared by 0.1 eV, and their lifetimes, which would smooth peaks and dips, are left out.", "A reflectance is a flat surface's at normal incidence, and the colour is that of its mirror reflection in daylight. They and ε are means over polarisations. The film is free-standing and has that mean ε, and the sunlight is AM1.5G. The sphere is far smaller than the wavelength, and a value for a range is a mean over photon energy.", "Local fields would change ε most for light polarised perpendicular to its layers.", "The lowest plasmon is taken as the first energy at which ε₁ rises through zero with an ε₂ under 2, or under 5 if that zero is sharp. The strongest peak of energy loss can lie far higher."], "values": {"unscreened_plasma_energy_of_free_electrons_eV": 4.67, "least_unscreened_plasma_energy_over_polarisations_eV": 2.79, "polarisation_of_plasmon_and_onset": "across c", "lowest_plasmon_eV": 3.58, "interband_onset_eV": null, "width_of_clear_window_above_plasmon_eV": 0.0, "reflectance_percent": {"450 nm": 49, "550 nm": 65, "633 nm": 65, "650 nm": 64}, "permittivity_at_633_nm": {"ε1": -12, "ε2": 15}, "interband_ε2": {"0.5 eV": 34, "0.75 eV": 31, "1 eV": 32, "1.25 eV": 17, "1.5 eV": 15, "2 eV": 13, "3 eV": 2.0, "5 eV": 5.1}, "plasmonic_quality_−ε1/ε2_at_633_nm": 0.81, "colour_CIELAB": {"L*": 84, "a*": -3, "b*": 12, "C*": 13}, "sunlight_absorbed_by_an_opaque_piece_percent": 39, "daylight_through_a_10_nm_film_percent": 43, "width_of_hyperbolic_range_eV": 0.61, "absorption_of_a_small_sphere_in_water_um2_per_um3": {"400 to 700 nm": 34, "700 to 1350 nm": 7.8}, "mean_interband_ε2_from_800_to_2500_nm": 26}, "structure": {"cell": {"a": 3.672, "c": 18.203}, "sites": [["Ni", "6c", 0, 0, 0.1269], ["Se", "6c", 0, 0, 0.2555]], "relaxed_in": "r²SCAN+rVV10", "starting_structure": "a calculated one from the Alexandria database"}, "ground_state": {"method": "r²SCAN+rVV10", "program": "dft", "energy_above_hull_meV_per_atom": 65, "magnetic_order": "none"}, "notes_on_the_results": {"notes": ["The free electrons' plasma energy is 4.67 eV (5.4 across c and 2.8 along c). The plasmon is given for light polarised across c, where the crystal conducts best. With the transitions between bands, the lowest plasmon lies at 3.58 eV, where that polarisation's ε₁ rises through zero and ε₂, with the free electrons' part, is 1.8. By axis, the lowest plasmons are: 3.58 eV across c and none under 8 eV (a zero at 0.44 eV is too damped) along c.", "Up to 8 eV, the mean ε₂ of the transitions between bands has local peaks of 37 at 0.6 eV, 20 at 1.7 eV, 5.6 at 4.3 eV and 5.9 at 5.7 eV. For light polarised across c, the ε₂ of the transitions between bands is already over 1 at 0.3 eV, the lowest energy that is looked at, so no onset is given. It is over 1 at the plasmon, so no clear window, in which it would stay under 1, opens there.", "At 633 nm, by axis, ε is −17 + 17i across c and −1.5 + 11i along c. Depending on the polarisation, it reflects 74% across c and 46% along c, a contrast of 28 points.", "Between 0.5 and 5 eV, a small sphere of it in water absorbs with its most prominent peak at 3.13 eV, where its cross-section for each volume is 117 μm² per μm³ and ε is −3.3 + 1.9i for the polarisation that absorbs most. The sphere's plasmon needs ε₁ near −3.5 and a small ε₂.", "From 2.70 eV to 3.31 eV the crystal is hyperbolic: ε₁ is negative for one polarisation and positive for another, and in both larger in size than ε₂. The loss matters least at 3.00 eV, where ε is −4.5 + 2.4i across c and 3.9 + 1.4i along c. Its lower end is set by the positive ε₁, and just beyond it ε is 2.0 + 2.0i along c. Its upper end is set by the negative ε₁, and just beyond it ε is −1.8 + 1.8i across c.", "The remaining notes are on the crystal's structure and ground state.", "The crystal lies 65 meV per atom above another structure of this formula, a measured one (COD 1538817) in space group P6_3/mmc."]}, "run_times": {"this_property": ["r²SCAN+rVV10 single point with independent-particle optics (4 atoms, 864 k-points, 67 bands, k·p interpolation between the k-points): 44 s on 4 vCPUs (AMD EPYC)."]}}